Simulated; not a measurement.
{"formula": "CdO", "space_group": "F-43m", "property": "pair of antisites", "of": {"defect": "Cd and O on each other's sites", "charge": 0}, "method": {"name": "r²SCAN supercell, relaxed in a fixed cell", "program": "dft", "known_error": "It wasn't checked against measurement; in our tests larger cells changed it by up to 0.52 eV, and may change it by more where the two atoms aren't neighbours or leave their sites."}, "notes": ["DFT relaxed at least one pair, and any others may have been relaxed only by a learned potential (PET-OMat).", "Only the neutral defect was calculated, though in a crystal with a gap a charged one may cost less.", "The remaining notes are on the crystal's structure and ground state.", "The gap of an oxide of Zn, Cd, In or tetravalent Sn in r²SCAN is often half the real one."], "caution": "Some of these results are doubtful; see the notes after them.", "values": {"energy_to_exchange_two_nearby_atoms_eV": null}, "structure": {"cell": {"a": 5.072}, "sites": [["Cd", "4a", 0, 0, 0], ["O", "4c", 0.25, 0.25, 0.25]], "relaxed_in": "r²SCAN", "starting_structure": "a calculated one from the Open Quantum Materials Database"}, "ground_state": {"method": "r²SCAN", "program": "dft", "energy_above_hull_meV_per_atom": 93, "magnetic_order": "none"}, "notes_on_the_results": {"notes": ["Its energy isn't settled. No pair that was calculated stays exchanged: on relaxing, an atom goes back to its own site.", "The remaining notes are on the crystal's structure and ground state.", "The crystal lies 93 meV per atom above another structure of this formula, a measured one (COD 9006671) in space group Fm-3m."]}, "run_times": {"this_property": ["The learned potential PET-OMat, relaxations of a supercell with an antisite pair, 2 runs (54 atoms, 1 defect position): 27 to 53 s each on 16 vCPUs (AMD EPYC).", "r²SCAN relaxation in a fixed cell, 2 runs (54 atoms, 16 k-points): 52 s (17 steps) and 2.0 min (26 steps) on 16 vCPUs (AMD EPYC).", "r²SCAN single point, 2 runs (2 atoms): 4 s (432 k-points) and 8 s (18×18×18 k-mesh) on 4 vCPUs (AMD EPYC).", "Together these used 69 vCPU-minutes.", "Its runs, timed or not, include those on the perfect crystal."]}}